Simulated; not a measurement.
{"formula": "CsRbAs", "space_group": "Pmma", "property": "electric field gradients and quadrupole couplings", "method": {"name": "r²SCAN+rVV10", "program": "dft", "known_error": "In our tests on 74 crystals, none a known magnet or with a U, 83 quadrupole couplings lay typically 10% from the measured ones, but small ones can be far off, and in four salts with nearly degenerate d orbitals Fe's Mössbauer splittings were mostly 1.6 to 3 times too large."}, "notes": ["The gradients are for atoms at rest. Vzz is the tensor's principal value of largest size. A coupling is the size of eQVzz/h, for the isotope's tabulated quadrupole moment Q (Stone, IAEA, INDC(NDS)-0833, 2021). A site's number counts its element's sites in the structure's order.", "The gradients are those of the magnetic state, whose order, uneven filling of the orbitals or slight distortion can give a site a gradient or an asymmetry that the structure's symmetry forbids. Where it makes a site's atoms differ, the largest is given. An NQR line leaves out the hyperfine field of that order, which would split it."], "caution": "The crystal's structure or ground state is in some doubt; see the notes after the results.", "structure": {"cell": {"a": 14.935, "b": 5.617, "c": 9.172}, "sites": [["Cs", "2e", 0.25, 0, 0.1194], ["Cs", "4i", 0.0428, 0, 0.7911], ["Rb", "2f", 0.25, 0.5, 0.7825], ["Rb", "4j", 0.1259, 0.5, 0.4095], ["As", "2e", 0.25, 0, 0.5313], ["As", "4j", 0.0766, 0.5, 0.039]], "relaxed_in": "r²SCAN+rVV10", "starting_structure": "a calculated one from the Alexandria database"}, "values": {"sites": {"Cs1": {"Vzz_1e21_V_per_m2": -3.56, "asymmetry": 0.31, "isotope": "133Cs", "quadrupole_coupling_size_MHz": 0.295, "highest_NQR_line_MHz": 0.063}, "Cs2": {"Vzz_1e21_V_per_m2": 8.35, "asymmetry": 0.5, "isotope": "133Cs", "quadrupole_coupling_size_MHz": 0.693, "highest_NQR_line_MHz": 0.145}, "Rb1": {"Vzz_1e21_V_per_m2": 2.7, "asymmetry": 0.28, "isotope": "87Rb", "quadrupole_coupling_size_MHz": 8.7, "highest_NQR_line_MHz": 4.41}, "Rb2": {"Vzz_1e21_V_per_m2": 9.37, "asymmetry": 0.33, "isotope": "87Rb", "quadrupole_coupling_size_MHz": 30.3, "highest_NQR_line_MHz": 15.4}, "As1": {"Vzz_1e21_V_per_m2": 5.56, "asymmetry": 0.13, "Vzz_axis": "along a", "isotope": "75As", "quadrupole_coupling_size_MHz": 41.8, "highest_NQR_line_MHz": 21.0}, "As2": {"Vzz_1e21_V_per_m2": -21.7, "asymmetry": 0.68, "Vzz_axis": "along b", "isotope": "75As", "quadrupole_coupling_size_MHz": 163, "highest_NQR_line_MHz": 87.5}}}, "ground_state": {"method": "r²SCAN+rVV10", "program": "dft", "energy_above_hull_meV_per_atom": 48, "magnetic_order": "ferromagnetic", "kind_of_order_is_decided_in_this_method": false}, "notes_on_the_results": {"notes": ["By Löwdin's projections, As1's p orbital along the axis of Vzz holds 1.43 electrons, and the two across it 1.50 each on average; As2's p orbital along the axis of Vzz holds 1.47 electrons, and the two across it 1.16 each on average. These counts move charge from anions to cations, so they compare only between sites with like neighbours, and to about 0.03 electron. In our tests such counts followed large changes of a gradient, but not always those of about 10%.", "At Cs1, Cs2, Rb1 and Rb2, a coarser mesh of k-points may change the gradient by up to a quarter, or by 0.04 × 10²¹ V/m² where it is small.", "The remaining notes are on the crystal's structure and ground state.", "The magnetic order is undecided, since a rougher run with opposed spins, which are slight within the atomic spheres, ended near or below parallel spins and wasn't followed up. DFT often gives a metal weak moments that the real one lacks, so this one's may not be real."]}, "run_times": {"this_property": ["r²SCAN+rVV10 single point with electric field gradients, 2 runs (18 atoms, spin-polarised): 2.3 min (120 k-points) and 3.4 min (240 k-points) on 16 vCPUs (Intel Xeon).", "r²SCAN+rVV10 single point (18 atoms, 120 k-points, spin-polarised): 57 s on 16 vCPUs (AMD EPYC).", "Together these used 1.8 vCPU-hours."]}}